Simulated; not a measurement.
{"formula": "SnPO3F", "space_group": "P2_1/c", "property": "Mössbauer parameters", "of": {"nucleus": "119Sn"}, "method": {"name": "r²SCAN+rVV10", "program": "dft", "known_error": "In our tests its isomer shifts missed 27 measured ones by 0.12 mm/s on average, and its splittings were typically a quarter off, and too large for tin(II)."}, "notes": ["The parameters are for atoms at rest. The splitting has the sign of eQVzz, for the excited nucleus's tabulated quadrupole moment Q of −132 mb (Stone, IAEA, INDC(NDS)-0833, 2021).", "The isomer shift is against CaSnO₃ or SnO₂, from the density at the nucleus by a straight line that is fitted to measured shifts. How well it ranks similar crystals hasn't been tested.", "Spin–orbit coupling is left out, which can move the gradients at and beside Sn. In our tests it moved some heavy elements' by next to nothing, and Bi's in Bi₂Se₃ by over half.", "The remaining notes are on the crystal's structure and ground state.", "The gap in r²SCAN+rVV10 is typically 20 to 30% too narrow, by our tests."], "structure": {"cell": {"a": 4.623, "b": 12.443, "c": 6.098, "beta": 98.1}, "sites": [["Sn", "4e", 0.0289, 0.1248, 0.2654], ["P", "4e", 0.4028, 0.6483, 0.842], ["O", "4e", 0.2131, 0.7302, 0.7072], ["O", "4e", 0.2401, 0.5752, 0.9829], ["O", "4e", 0.3138, 0.1948, 0.5386], ["F", "4e", 0.4997, 0.5718, 0.6614]], "relaxed_in": "r²SCAN+rVV10", "starting_structure": "a calculated one from the Materials Project"}, "values": {"sites": {"Sn": {"isomer_shift_mm_per_s": 3.46, "quadrupole_splitting_mm_per_s": 2.0, "Vzz_1e21_V_per_m2": -24.0, "asymmetry": 0.21, "Vzz_axis": "at 48° to its shortest bond (to O)"}}}, "ground_state": {"method": "r²SCAN+rVV10", "program": "dft", "energy_above_hull_meV_per_atom": 0, "magnetic_order": "none"}, "notes_on_the_results": {"notes": ["By Löwdin's projections, Sn's valence shell holds 1.78 s and 1.22 p electrons, of which the p orbital along the axis of Vzz holds 0.59 electrons, and the two across it 0.31 each on average. These counts move charge from anions to cations, so they compare only between sites with like neighbours, and to about 0.03 electron. They can explain a change of tens of percent in a gradient, but no smaller one. In a few test crystals an s electron was worth about +3.6 mm/s of shift, and a p electron −0.4."]}, "run_times": {"this_property": ["r²SCAN+rVV10 single point with electric field gradients (24 atoms, 112 k-points): 13 s on 16 vCPUs (AMD EPYC).", "r²SCAN+rVV10 single point (24 atoms, 112 k-points): 22 s on 16 vCPUs (AMD EPYC).", "Together these used 9.3 vCPU-minutes."]}}